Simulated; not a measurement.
{"formula": "NaGaTeS", "space_group": "I2_12_12_1", "property": "effective masses", "method": {"name": "r²SCAN+rVV10 without spin–orbit coupling or phonons, as the bare bands' conductivity masses, averaged over each edge's carriers at 300 K", "program": "The DFT code and BoltzTraP2 26.3.1", "known_error": "In our tests against HSE06 with spin–orbit coupling, r²SCAN's mean masses were 8% off for the electrons of 12 semiconductors and 13% off for the holes of nine, which were mostly too light."}, "notes": ["A carrier's mass is the harmonic mean over directions.", "The distance to the next band is the least at one k-point, among the states within 0.1 eV of the edge.", "Spin–orbit coupling on its heavy atoms can change the masses markedly.", "The remaining notes are on the crystal's structure and ground state.", "The gap in r²SCAN+rVV10 is typically 20 to 30% too narrow, by our tests."], "structure": {"cell": {"a": 6.459, "b": 6.862, "c": 9.633}, "sites": [["Na", "4c", 0, 0.25, 0.054], ["Ga", "4c", 0, 0.25, 0.6133], ["Te", "4a", 0.7234, 0, 0.25], ["S", "4b", 0.25, 0.9265, 0]], "relaxed_in": "r²SCAN+rVV10", "starting_structure": "a calculated one from the Open Quantum Materials Database"}, "values": {"electron_mass_mₑ": 0.27, "electron_masses_by_direction_mₑ": {"along c": 0.25, "along a": 0.25, "along b": 0.33}, "electron_density_of_states_mass_mₑ": 0.26, "effective_density_of_conduction_states_at_300_K_per_cm3": 3.3e+18, "conduction_bottom_at": "Γ", "distance_to_the_next_conduction_band_eV": 0.66, "hole_mass_mₑ": 0.62, "hole_masses_by_direction_mₑ": {"along c": 0.36, "along a": 0.85, "along b": 1.1}, "hole_density_of_states_mass_mₑ": 0.64, "effective_density_of_valence_states_at_300_K_per_cm3": 1.3e+19, "valence_top_at": "Γ", "distance_to_the_next_valence_band_eV": 0.3}, "ground_state": {"method": "r²SCAN+rVV10", "program": "dft", "energy_above_hull_meV_per_atom": 28, "magnetic_order": "none"}, "run_times": {"this_property": ["r²SCAN+rVV10 single point with band energies, 2 runs (8 atoms, 48 k-points): 11 s (bands at 54 k-points) and 13 s (bands at 37 k-points) on 4 vCPUs.", "r²SCAN+rVV10 single point with band energies, 4 runs (8 atoms, 48 k-points): from 9 s (bands at 133 k-points) to 20 s (bands at 320 k-points) on 16 vCPUs (Intel Xeon), summing to 61 s.", "BoltzTraP2, band interpolation and Boltzmann transport (8 atoms, 5 bands, 371 irreducible k-points): 20 s on 4 vCPUs (Intel Xeon).", "Together these used 19 vCPU-minutes."]}}